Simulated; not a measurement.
{"formula": "Li4RhH5", "space_group": "I4/mmm", "property": "Bader charges", "method": {"name": "r²SCAN, with Bader's analysis of the density", "program": "our DFT code", "known_error": "In our tests on over 100 crystals, our DFT code's and VASP's mean charges of an element differed by 0.01 e in the median, and by about 0.3 e at most, in perchlorates, where our DFT code's match a calculation with all the electrons."}, "notes": ["Sites are numbered by element in the order of the structure's list, and are given only where an element's atoms differ by 0.05 e or more.", "A Bader charge is not an oxidation state: in a salt it's usually smaller, and in an alloy it also counts how the atoms share the space.", "Our own script averages the atoms' charges, and gives any maximum of the density on a bond between two like atoms of a non-metal or metalloid to those atoms.", "Electrons between the atoms, as in an electride, count as an atom's unless the density has a maximum there.", "The remaining notes are on the crystal's structure and ground state.", "Another structure of this formula, one from Alexandria in space group I4/m, lies 56 meV per atom below the crystal.", "A real form can lie above another if it is made at high pressure or temperature. DFT can also misrank two forms, as r²SCAN puts rutile above anatase, and hcp Co above bcc."], "structure": {"cell": {"a": 6.497, "c": 3.911}, "sites": [["Li", "8i", 0.2894, 0, 0], ["Rh", "2b", 0, 0, 0.5], ["H", "2a", 0, 0, 0], ["H", "8j", 0.2311, 0.5, 0]], "relaxed_in": "r²SCAN", "starting_structure": "a calculated one from the Materials Project"}, "values": {"mean_charges_e": {"Li": 0.86, "Rh": -0.33, "H": -0.62}, "charges_of_unlike_sites_e": {"H1": -0.51, "H2": -0.65}, "mean_basin_volumes_Å3": {"Li": 3.4, "Rh": 21.5, "H": 9.5}}, "ground_state": {"method": "r²SCAN", "program": "our DFT code", "energy_above_hull_meV_per_atom": 79, "magnetic_order": "none"}, "notes_on_the_results": {"notes": ["The remaining notes are on the crystal's structure and ground state.", "The crystal's relaxation began in space group Cmcm with 20 atoms in the primitive cell, and ended within 0.03 Å of the higher symmetry of space group I4/mmm."]}, "run_times": {"this_property": ["Our DFT code, r²SCAN single point with Bader charges (10 atoms, 1,215 k-points): 8 s on 4 vCPUs (AMD EPYC)."]}}